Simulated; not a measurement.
{"material": "amorphous SiO₂/largely crystalline HfO₂ with an oxide layer of 50% Cs and 50% Gd", "family": "dipole layers between amorphous silica and largely crystalline hafnia", "design": {"dopant": "Gd", "codopant": "Cs", "share": 50}, "added_cations_1e14_per_cm2": {"Cs": 3.63, "Gd": 3.63}, "method": "Learned potentials made this structure. NEP89 quenched the two films, and PET-MAD relaxed them, and then, with every mass set to 25 u, melted the middle of the stack at 5000 K, held it at 3200 K for 4.5 ps, cooled it to 1400 K in 9 ps and then to 100 K, and relaxed it. r²SCAN in VASP at 420 eV (PAW, Γ point, dipole correction) then relaxed it for up to 12 steps, towards 0.12 eV/Å. Atoms tagged 0 stayed where the potentials put them, and those tagged 2 moved as one body. A threshold shift is the vacuum step of a blank, which is the same stack with a layer of HfO₂, less this stack's. The learned potential is poor for open 4f shells, so it melted Y in place of Gd, and only the DFT relaxation tells the two apart. There Gd is trivalent, with its 4f electrons held in the core, so their levels are left out of the gap. Our DFT code has no PAW file of Eu, Gd or Yb with 4f in the core, so VASP calculated these cells. The undoped ones are our DFT code's.", "check_against_measurements": "This method missed its check: for six elements, differences between mean shifts were 0.32 V off, where 0.25 was allowed and predicting no change gives 0.44. That supports a large change's direction, and not its size. The other quantities are unchecked. No measured shift was compared for Cs. Measured with Gd alone, in other stacks: about −0.35 V from a cap of unknown dose, though +0.11 V without the gate's silicon overlayer (Caraveo-Frescas et al., Applied Physics Letters, 2012).", "limits": "There is no silicon channel, gate metal or fixed charge, and the layer was put at the interface by hand. The potentials have no explicit long-range electrostatics. PET-MAD's energies favour large dipoles more than r²SCAN's do, so it probably exaggerates differences between layers. The slab's free faces can set its gap. The melt's height is fixed by an assumed volume for each oxide, which the added thickness mostly repeats.", "note": "This is one small glass. Its step scatters from glass to glass by 0.6 to 1.2 V, depending on the layer, so only the mean of many is a prediction. A state's shares are of its weight inside VASP's PAW spheres, and another division would give other shares.", "zero_of_the_shifts": "The blank only adds HfO₂ to HfO₂, which should shift nothing, yet its vacuum step lies 0.26 ± 0.05 V from that of the stack with no layer, for an unknown cause. So the zero of these shifts is unsure by about that much, and those from the blank were mostly more negative than the measured ones.", "threshold_shift_of_all_cells_V": {"mean": -1.103, "standard_error": 0.09, "cells": 126, "mean_from_the_stack_with_no_layer": -0.842}, "r2SCAN": {"vacuum_step_hafnia_less_silica_eV": -0.948, "slab_gap_eV": 3.771, "highest_filled_state_shares": {"Si": 0.0, "O": 0.88, "Hf": 0.09, "Cs": 0.03, "Gd": 0.0}, "lowest_empty_state_shares": {"Si": 0.0, "O": 0.14, "Hf": 0.86, "Cs": 0.0, "Gd": 0.0}, "threshold_shift_V": -0.47, "largest_force_left_eV_per_angstrom": 0.197, "dopants": {"Cs": {"effective_coordination_number": 7.13, "oxygen_bond_angstrom": 3.09, "share_of_its_oxygens_on_Si": 0.67, "share_of_its_oxygens_on_Hf": 0.38}, "Gd": {"effective_coordination_number": 5.01, "oxygen_bond_angstrom": 2.268, "share_of_its_oxygens_on_Si": 0.41, "share_of_its_oxygens_on_Hf": 0.59}}, "Si_O_Si_bridges": 43, "oxygens_on_one_Si": 10, "O_O_bonds": 0}, "structure_from_the_learned_potentials": {"cell_angstrom": [10.5, 10.5, 30.0], "elements": "Si O O Si Si Si Si O O Si Si O Si O O O O O O Si O O Si O O O O Si O Si O Si O O O O O O Si O O O Si O Si O Si Si O Si O Si Si O O Si O O O O O O O Si O Si O O O O O O O O O Hf Hf Hf O O O Hf O Hf O Hf O Hf Hf Hf O O O Hf O O Hf Hf O O Hf Hf O O O Hf O O Hf O O Hf O O O O O Hf Hf O O Hf O O Hf O O Hf Hf O O O O O O O O O O O Hf O O O Cs Gd O O O Cs Gd O O O Cs Cs Gd O Gd O", "tags": "0001100000110101011101100110010111110111010011111000110111100100101010101212122222122221221121121121212111221112112121221122122221112112112111221111111111111111", "positions_angstrom": [[0.76, 0.581, 6.05], [4.452, 4.374, 8.216], [8.65, 3.185, 6.939], [5.07, 2.625, 11.644], [9.714, 4.812, 10.669], [4.683, 7.5, 6.749], [5.706, 1.906, 6.142], [0.191, 9.733, 6.756], [2.17, 0.05, 5.397], [8.631, 1.666, 6.35], [6.275, 7.347, 10.831], [4.691, 7.343, 10.512], [9.533, 9.768, 7.899], [3.023, 1.712, 15.885], [4.379, 6.017, 6.136], [0.919, 1.099, 14.332], [1.183, 1.844, 6.975], [1.608, 0.379, 11.18], [0.121, 4.019, 11.707], [9.821, 1.067, 13.865], [5.341, 3.475, 5.878], [5.706, 10.114, 9.409], [7.2, 4.849, 12.441], [3.704, 10.429, 7.652], [3.813, 7.754, 8.105], [4.154, 9.979, 11.632], [10.19, 6.391, 10.543], [9.352, 4.511, 7.543], [2.787, 3.875, 6.239], [1.493, 2.107, 15.529], [4.206, 8.718, 5.759], [3.762, 0.824, 17.045], [10.091, 10.084, 9.498], [7.974, 4.94, 13.848], [3.746, 9.821, 16.474], [6.034, 1.265, 11.393], [7.197, 1.58, 5.599], [6.479, 6.299, 12.063], [3.368, 4.15, 9.368], [8.16, 4.618, 11.185], [8.646, 0.603, 7.592], [4.345, 3.618, 10.569], [1.56, 3.396, 7.186], [2.054, 3.38, 8.732], [3.351, 7.178, 9.615], [1.477, 3.596, 14.938], [0.787, 7.265, 11.381], [3.15, 0.738, 11.267], [2.065, 7.814, 10.398], [7.62, 7.162, 7.898], [9.89, 1.242, 5.357], [4.726, 0.668, 8.682], [5.678, 10.171, 11.027], [3.708, 1.918, 12.3], [8.622, 8.436, 7.895], [0.081, 10.223, 11.087], [7.121, 7.006, 9.478], [3.714, 1.256, 9.807], [6.029, 3.63, 12.504], [9.582, 4.357, 9.139], [0.354, 4.46, 6.907], [0.116, 8.729, 11.715], [4.675, 0.869, 5.422], [4.265, 4.461, 6.591], [9.765, 0.586, 12.248], [3.661, 10.243, 6.027], [2.869, 5.63, 9.728], [8.454, 5.859, 7.314], [1.059, 6.5, 12.772], [5.608, 1.663, 7.759], [9.24, 2.553, 14.2], [6.298, 7.531, 7.011], [2.433, 1.587, 20.777], [6.601, 1.649, 24.641], [4.316, 6.556, 18.694], [5.163, 1.648, 23.115], [6.327, 1.913, 18.802], [10.418, 5.143, 23.111], [6.275, 10.396, 22.828], [9.046, 5.142, 24.579], [3.749, 6.903, 22.636], [10.413, 1.647, 23.112], [0.135, 10.371, 18.91], [5.16, 8.649, 23.121], [3.747, 10.401, 22.633], [7.748, 10.396, 24.213], [9.007, 3.387, 22.628], [3.539, 6.986, 20.502], [7.751, 6.895, 24.214], [7.751, 3.392, 24.211], [1.897, 7.815, 17.438], [5.256, 1.406, 17.115], [3.789, 8.653, 24.593], [0.986, 8.322, 19.094], [5.46, 0.036, 19.289], [9.001, 6.897, 22.629], [3.808, 0.054, 20.455], [9.057, 10.327, 20.418], [1.349, 8.648, 24.64], [7.802, 1.436, 20.252], [2.498, 6.897, 24.218], [8.887, 3.228, 20.501], [6.284, 3.396, 22.82], [9.73, 5.134, 20.897], [9.875, 7.046, 18.773], [3.662, 3.318, 20.48], [1.034, 3.395, 22.82], [6.606, 5.143, 24.641], [1.141, 1.828, 19.196], [10.062, 3.199, 18.898], [7.085, 6.682, 19.618], [2.5, 3.395, 24.214], [1.735, 6.499, 19.887], [10.307, 8.579, 20.95], [1.027, 6.897, 22.827], [4.967, 8.579, 20.92], [1.025, 10.398, 22.827], [8.868, 6.992, 20.525], [2.496, 10.398, 24.217], [9.041, 8.647, 24.584], [7.26, 3.848, 19.564], [6.466, 8.777, 19.299], [3.791, 1.648, 24.59], [3.756, 3.394, 22.632], [5.944, 5.218, 18.745], [6.276, 6.898, 22.83], [1.354, 5.145, 24.64], [10.412, 8.648, 23.113], [5.167, 5.145, 23.117], [2.627, 8.927, 20.11], [2.093, 3.658, 19.206], [7.811, 8.774, 20.878], [8.997, 10.398, 22.626], [4.574, 5.169, 20.943], [4.985, 1.793, 20.978], [6.601, 8.646, 24.643], [7.796, 2.05, 17.326], [10.275, 1.608, 20.941], [1.348, 1.651, 24.642], [8.092, 9.85, 18.578], [3.98, 7.897, 17.007], [9.878, 4.98, 16.3], [3.795, 5.146, 24.586], [9.041, 1.642, 24.586], [1.544, 8.726, 14.584], [10.453, 4.559, 13.793], [6.569, 8.881, 11.464], [5.917, 8.278, 17.495], [6.61, 5.03, 16.962], [7.689, 7.458, 15.504], [8.133, 3.842, 16.002], [4.164, 7.162, 15.33], [4.883, 3.414, 18.873], [2.961, 0.86, 18.488], [3.646, 5.174, 13.611], [5.928, 0.274, 14.553], [0.497, 5.129, 18.298], [9.1, 0.016, 14.904], [9.251, 0.518, 17.07], [0.642, 1.775, 16.913]]}, "structure_after_r2SCAN": {"cell_angstrom": [10.5, 10.5, 30.0], "elements": "Si O O Si Si Si Si O O Si Si O Si O O O O O O Si O O Si O O O O Si O Si O Si O O O O O O Si O O O Si O Si O Si Si O Si O Si Si O O Si O O O O O O O Si O Si O O O O O O O O O Hf Hf Hf O O O Hf O Hf O Hf O Hf Hf Hf O O O Hf O O Hf Hf O O Hf Hf O O O Hf O O Hf O O Hf O O O O O Hf Hf O O Hf O O Hf O O Hf Hf O O O O O O O O O O O Hf O O O Cs Gd O O O Cs Gd O O O Cs Cs Gd O Gd O", "tags": "0001100000110101011101100110010111110111010011111000110111100100101010101212122222122221221121121121212111221112112121221122122221112112112111221111111111111111", "positions_angstrom": [[0.76, 0.581, 6.05], [4.452, 4.374, 8.216], [8.65, 3.185, 6.939], [5.104, 2.648, 11.637], [9.715, 4.873, 10.632], [4.683, 7.5, 6.749], [5.706, 1.906, 6.142], [0.191, 9.733, 6.756], [2.17, 0.05, 5.397], [8.631, 1.666, 6.35], [6.243, 7.377, 10.799], [4.651, 7.407, 10.51], [9.533, 9.768, 7.899], [3.296, 1.954, 15.388], [4.379, 6.017, 6.136], [1.125, 1.469, 13.905], [1.183, 1.844, 6.975], [1.653, 0.393, 11.095], [0.18, 4.124, 11.633], [9.999, 1.281, 13.593], [5.341, 3.475, 5.878], [5.701, 10.108, 9.396], [7.219, 4.896, 12.351], [3.704, 10.429, 7.652], [3.813, 7.754, 8.105], [4.154, 10.004, 11.596], [10.135, 6.474, 10.482], [9.352, 4.511, 7.543], [2.787, 3.875, 6.239], [1.761, 2.377, 15.143], [4.206, 8.718, 5.759], [4.034, 1.116, 16.576], [10.136, 10.13, 9.412], [8.065, 5.092, 13.691], [4.018, 10.098, 16.064], [6.048, 1.276, 11.366], [7.197, 1.58, 5.599], [6.435, 6.295, 11.98], [3.369, 4.157, 9.375], [8.158, 4.649, 11.091], [8.646, 0.603, 7.592], [4.358, 3.644, 10.57], [1.56, 3.396, 7.186], [2.054, 3.38, 8.732], [3.331, 7.198, 9.595], [1.701, 3.925, 14.764], [0.735, 7.382, 11.274], [3.177, 0.787, 11.243], [2.016, 7.872, 10.287], [7.62, 7.162, 7.898], [9.89, 1.242, 5.357], [4.726, 0.668, 8.682], [5.686, 10.183, 11.014], [3.733, 1.95, 12.279], [8.622, 8.436, 7.895], [0.106, 10.323, 10.972], [7.089, 7.019, 9.455], [3.735, 1.301, 9.783], [6.091, 3.649, 12.464], [9.582, 4.357, 9.139], [0.354, 4.46, 6.907], [0.063, 8.84, 11.614], [4.675, 0.869, 5.422], [4.265, 4.461, 6.591], [9.804, 0.807, 12.004], [3.661, 10.243, 6.027], [2.871, 5.643, 9.734], [8.454, 5.859, 7.314], [1.075, 6.677, 12.678], [5.608, 1.663, 7.759], [9.34, 2.672, 14.101], [6.298, 7.531, 7.011], [2.707, 1.839, 20.298], [6.876, 1.92, 24.084], [4.598, 6.897, 18.21], [5.438, 1.918, 22.558], [6.511, 2.17, 18.39], [10.693, 5.414, 22.554], [6.55, 10.667, 22.271], [9.32, 5.413, 24.022], [4.024, 7.174, 22.079], [10.688, 1.918, 22.555], [0.424, 10.621, 18.454], [5.435, 8.92, 22.564], [4.022, 10.672, 22.076], [8.023, 10.667, 23.656], [9.282, 3.658, 22.071], [3.793, 7.295, 19.993], [8.026, 7.166, 23.656], [8.026, 3.663, 23.654], [2.188, 8.12, 16.921], [5.51, 1.728, 16.651], [4.064, 8.924, 24.036], [1.267, 8.601, 18.565], [5.72, 0.27, 18.784], [9.276, 7.168, 22.071], [4.066, 0.316, 19.929], [9.317, 10.573, 19.917], [1.624, 8.919, 24.083], [8.063, 1.682, 19.758], [2.773, 7.168, 23.66], [9.125, 3.461, 19.965], [6.559, 3.667, 22.263], [10.001, 5.392, 20.264], [10.134, 7.388, 18.242], [3.891, 3.578, 19.977], [1.309, 3.666, 22.263], [6.881, 5.414, 24.084], [1.404, 2.064, 18.727], [10.281, 3.36, 18.37], [7.361, 6.953, 19.091], [2.775, 3.666, 23.657], [1.998, 6.804, 19.379], [10.571, 8.844, 20.426], [1.302, 7.168, 22.27], [5.232, 8.846, 20.402], [1.3, 10.669, 22.27], [9.136, 7.277, 19.986], [2.771, 10.669, 23.66], [9.316, 8.918, 24.026], [7.503, 4.107, 19.047], [6.732, 9.026, 18.786], [4.066, 1.919, 24.032], [4.031, 3.665, 22.075], [6.139, 5.49, 18.345], [6.551, 7.169, 22.272], [1.629, 5.416, 24.083], [10.687, 8.919, 22.556], [5.442, 5.416, 22.559], [2.897, 9.206, 19.595], [2.31, 3.911, 18.767], [8.066, 9.03, 20.375], [9.272, 10.669, 22.069], [4.843, 5.448, 20.396], [5.259, 2.068, 20.425], [6.876, 8.917, 24.086], [7.975, 2.249, 16.974], [10.532, 1.871, 20.431], [1.624, 1.922, 24.085], [8.381, 10.048, 18.105], [4.287, 8.174, 16.512], [9.988, 5.224, 15.985], [4.07, 5.417, 24.028], [9.316, 1.913, 24.029], [2.023, 9.129, 14.048], [10.578, 4.852, 13.704], [6.583, 8.895, 11.437], [6.215, 8.61, 16.951], [6.67, 5.369, 16.536], [8.438, 7.692, 15.42], [8.183, 4.064, 15.742], [4.445, 7.526, 14.806], [5.092, 3.693, 18.389], [3.246, 1.167, 18.026], [3.758, 5.415, 13.333], [6.372, 0.099, 14.384], [0.714, 5.365, 17.91], [9.478, 0.074, 14.573], [9.513, 0.825, 16.655], [0.987, 1.971, 16.532]]}, "run_times": ["melt and quench of 2 cells with the learned potential PET-MAD, 64 runs (160 atoms): 2,176 to 5,678 s each on 4 vCPUs (AMD EPYC, Intel Xeon).", "r²SCAN relaxation in VASP, 126 runs (160 atoms): 1,190 to 7,216 s each on 16 vCPUs (AMD EPYC, Intel Xeon).", "HSE06 single point in VASP, 4 runs (160 atoms): 1,273 to 1,780 s each on 16 vCPUs (AMD EPYC, Intel Xeon)."]}